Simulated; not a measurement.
{"formula": "YPS", "space_group": "Pnma", "property": "point defect", "of": {"defect": "N on S's site", "site": ["S", "4c", 0.0089, 0.25, 0.3162]}, "method": {"name": "HSE06 supercell at one k-point, with the atoms held where r²SCAN left them after a search in PBEsol, and corrected for its size", "program": "VASP 6.6.1, with our DFT code for the band gap and the permittivities, and pydefect 0.10.1 for the correction"}, "notes": ["Only the nearest neighbours are listed, so longer bonds may be left out."], "caution": "Some of these results are doubtful; see the notes after them.", "values": {"host_band_gap_eV": 0.9, "stable_charges": [0, -1], "transition_levels": [{"charges": "0/-1", "above_valence_band_eV": null, "below_conduction_band_eV": null}]}, "structure": {"cell": {"a": 5.378, "b": 5.335, "c": 16.744}, "sites": [["Y", "4c", 0.0124, 0.25, 0.147], ["Y", "4c", 0.4855, 0.25, 0.8619], ["P", "8d", 0.2043, 0.5386, 0.9972], ["S", "4c", 0.0089, 0.25, 0.3162], ["S", "4c", 0.4867, 0.25, 0.6888]], "relaxed_in": "r²SCAN", "starting_structure": "a calculated one from the Materials Project"}, "ground_state": {"method": "r²SCAN", "program": "our DFT code", "energy_above_hull_meV_per_atom": 0, "magnetic_order": "none"}, "notes_on_the_results": {"notes": ["Charges from +1 to −1 were calculated, in a supercell of 96 atoms whose images lie 10.8 Å apart. There, at one mean-value k-point, away from Γ, VASP relaxed eleven defect structures with PBEsol, and then, with r²SCAN, the best at each charge that the defect held. A relaxation stops, often at its first step in the second functional, once it is predicted to gain under 4 meV more in the first or 8 meV in the second, and that gain is counted. One that runs out of steps may have up to 50 meV left. The size correction (after Kumagai and Oba) uses a static permittivity of 15.5 to 19.5 by axis, from our DFT code's perturbation theory with r²SCAN. That functional gives this crystal a direct gap of only 0.55 eV, so the permittivity is a rough one, from a coarse k-mesh that avoids the points of high symmetry. Of two sites it is on the one that is lowest at a charge of −1, by 0.09 eV in PBEsol. Its other charges were started only there, and on another site its levels may differ.", "VASP then ran HSE06 on two of the defect's structures and on the perfect cell, with the atoms held. Those are the states that were stable in r²SCAN or might become so, and the hybrid hasn't tested any other charge. The valence-band top is the perfect cell's highest level, moved by r²SCAN's step from its k-point to the true top, and the gap of 0.9 eV is HSE06's by our DFT code.", "A carrier is widely spread in the hybrid. In so small a cell its exchange with itself and the size correction then make its level too deep, so that isn't settled. In our tests such acceptors came out 0.15 to 0.35 eV deeper than measured.", "As the Fermi level rises through the gap, the defect's charge goes from 0 to −1. (0/−1) isn't settled, and came out 0.30 eV above the valence-band top and 0.60 eV below the conduction-band bottom. No positive state was found to be stable in the gap.", "Counting from the valence-band top, the study from r²SCAN's energies, in the same gap, has (0/−1) not settled.", "At a charge of −1, it has 5 Y at 2.22 to 2.67 Å, where S had 5 Y at 2.74 to 2.83 Å. At a charge of 0, with one unpaired electron and 40% of the atoms' spin on three P, it has 5 Y at 2.19 to 2.69 Å, where S had 5 Y at 2.74 to 2.83 Å, and one Y atom has moved 0.8 Å towards the defect's site.", "At a charge of 0 a carrier has a wide orbital, which in so small a cell gains up to 0.07 eV too much by exchange with itself, so it may be bound that much less. At a charge of 0 the structure wasn't relaxed in the hybrid, and may spread the hole too far in so polar a crystal, so its level may be deeper.", "The remaining notes are on the crystal's structure and ground state.", "At its size, the gap in r²SCAN is typically 20 to 40% too narrow, by our tests, and can be under half the real one."], "on_the_method": {"known_error": "Only two deep acceptors' levels were checked, which were 0.06 and 0.13 eV deeper than measured."}}, "run_times": {"this_property": ["Our DFT code, r²SCAN single point (24 atoms, 18 k-points): 8 s on 4 vCPUs (AMD EPYC 9R45).", "Our DFT code, HSE06 single point with band energies (24 atoms, 36 k-points, bands at 3 k-points): 4.9 min on 32 vCPUs (Intel Xeon).", "Our DFT code, r²SCAN single point with band energies (24 atoms, 36 k-points, bands at 4 k-points): 21 s on 4 vCPUs (Intel Xeon).", "Our DFT code, r²SCAN DFPT permittivity and Born charges with their ground state (24 atoms, 18 k-points): 3.3 min on 16 vCPUs (Intel Xeon).", "Our DFT code, r²SCAN DFPT Γ-point phonons with their ground state (24 atoms, 18 k-points): 28 min on 16 vCPUs (Intel Xeon).", "pydefect, finite-size charge corrections, 31 runs: 2 to 6 s each on 4 vCPUs (AMD EPYC), summing to 1.7 min.", "Its runs, timed or not, include those on the perfect crystal, and the semilocal search for the defect's structures."]}}